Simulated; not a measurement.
{"fragment": "N(CH3)2", "formula": "C2H6N", "face": "TiN(100)", "about": "Part of a network of reactions for the thermal atomic layer deposition of TiN on itself. The slab was cut from the crystal at rev-vdW-DF2's lattice (a = 4.230 Å), and is 6.4 Å thick, with its lowest 50% of atoms held and N and Ti outermost. In rev-vdW-DF2 it had the lowest surface energy of 6 endings with the film's own formula, of 6 low-index faces that aren't polar, each in its smallest cell. In rev-vdW-DF2's tests of this slab with Cl, CO and an adatom, a finer k-mesh than the energies' moved an energy of adsorption by up to 0.03 eV (1.4%), a wider cell (where the site was the same) by 0.010 eV (0.5%), and more held layers by 0.12 eV (6.2%), where the percentages are of those energies' mean size. Its low work function can bring the program's warning of density in the vacuum, but 7.5 Å more vacuum moved the energies of NH₃, NH₂ and Br by under 0.001 eV (0.1% of their binding). Vibrations are taken on a rigid slab, so by the reduced mass the stretch of a bond to one of its N, other than H's, can be a quarter or more too low.", "method": "Plane-wave PAW DFT. rev-vdW-DF2 made the structures and vibrations, from starts that learned potentials proposed, and r²SCAN+rVV10, optB88-vdW and RPBE are single points on those structures. optB88-vdW is close kin to rev-vdW-DF2, so their agreement shows little, and RPBE has no dispersion, so it binds large fragments too weakly. A star marks what is adsorbed. Each fragment is alone in its cell on a clean face, where a film that grows is crowded and rough. Energies are electronic, with no zero-point energy unless they say so. The slab is Ti48N48, with its lowest 48 atoms held, in a cell of 1.07 nm² by 22.5 Å, with a dipole correction. Its k-mesh is 2×2 shifted for structures and 3×3 for energies, which are extrapolated from a Gaussian smearing of 0.2 eV. Each energy had a search for lower electronic states. rev-vdW-DF2's also tested for a magnet, and the other methods have spin only where it found one. Free molecules and solids were relaxed in rev-vdW-DF2 too, in cells and meshes of their own, and each method has one cutoff for them and the slab. Atoms count as bonded within 1.22 times the sum of their covalent radii plus 0.1 Å, and hollows of different stacking aren't told apart. Wavenumbers are with the slab held still, so by the reduced mass the stretch of a bond to one of its atoms is too low, by up to about half where that atom is much the lighter.", "search": "The learned potential PET-MAD relaxed 112 starts, which were made by docking it at random sites. It then tried 64 changes to the lowest. Another learned potential relaxed 144 more starts. DFT relaxed 3 of the proposed structures.", "known_errors": ["Against 9 binding energies of H, O and small molecules on Ru, Rh and Ir, derived from measurements, the mean absolute error was 0.33 eV (29% of the mean size) in rev-vdW-DF2, 0.49 (43%) in r²SCAN+rVV10, 0.33 (29%) in optB88-vdW and 0.29 (25%) in RPBE. In rev-vdW-DF2, all of them were too strong. RPBE's error is mostly that of NH₃ and two alkanes, which it binds too weakly or not at all. In rev-vdW-DF2, 7 differences between them of over 0.2 eV (0.61 on average) were 25% off, and 100% had the right sign. So rev-vdW-DF2 missed our pass mark (0.2 eV and 25%, with differences under 50% off and 85% right in sign). Trends between faces are barely tested. No measured case had a halogen, a precursor or a large ligand, or was on Mo or a compound.", "A random 75 early fragments were searched again, about three times as hard and from another seed. In rev-vdW-DF2 that found a state over 0.1 eV lower (3% of a mean formation energy) in 6 of them, by at most 0.8 eV. The larger ones among them had had about 50 to 65 starts on PET-MAD, where later ones have 112."], "formation_energy_eV": {"reaction": "2 CH4(g) + NH3(g) → N(CH3)2* + 2.5 H2(g)", "rev-vdW-DF2": 1.26, "r²SCAN+rVV10": 1.32, "optB88-vdW": 1.1, "RPBE": 2.24, "range": "1.14 eV, 77% of their mean size (0.22 eV without RPBE)", "signs": "agree"}, "in_rev-vdW-DF2": {"bonded": "N to 1 Ti", "bonds_to_the_slab_Å": {"N5–Ti(s)": [1.97]}, "own_bonds_Å": {"C1–H2": 1.11, "C1–H3": 1.1, "C1–H4": 1.11, "C1–N5": 1.44, "N5–C6": 1.44, "C6–H7": 1.1, "C6–H8": 1.11, "C6–H9": 1.11}, "bader_charge_e": -0.51, "bader_charges_e": {"C1": 0.36, "H2": -0.02, "H3": -0.04, "H4": -0.01, "N5": -1.09, "C6": 0.36, "H7": -0.04, "H8": -0.01, "H9": -0.02}, "work_function_eV": {"clean": 3.17, "with_it": 3.23}, "d_band_centre_of_the_bonded_atoms_when_clean_eV": 0.79, "largest_move_of_a_slab_atom_Å": 0.31, "wavenumbers_cm-1": "70 71 95 145 191 242 274 283 515 937 1031 1052 1092 1152 1197 1372 1392 1404 1418 1424 1437 2811 2817 2866 2871 2915 2918", "poses_and_their_eV_above_it_on_the_structures_mesh": [["N to 1 Ti", 0.0], ["N to 2 Ti", 0.4]], "structure_Å": "C1 0.00 0.00 2.91; H2 -0.41 -1.01 3.15; H3 0.95 -0.16 2.38; H4 0.25 0.49 3.88; N5 -0.90 0.81 2.13; C6 -2.00 1.32 2.91; H7 -2.52 2.13 2.38; H8 -1.64 1.74 3.88; H9 -2.76 0.54 3.16; Ti(s) -0.90 0.81 0.16"}, "run_times": ["a search for a fragment's poses with the learned potential PET-MAD (105 atoms): 647 s on 16 vCPUs (AMD EPYC).", "relaxations with a learned potential, and not DFT (105 atoms): 28 s on one shared H100.", "rev-vdW-DF2 relaxation of a slab, 4 runs (96 to 105 atoms): 62 to 236 s each on 16 vCPUs (AMD EPYC, Intel Xeon).", "rev-vdW-DF2 single point on a slab, with a search for lower electronic states, 3 runs (96 to 105 atoms): 50 to 573 s each on 16 vCPUs (AMD EPYC, Intel Xeon).", "r²SCAN+rVV10 single point on a slab, with a search for lower electronic states, 2 runs (96 to 105 atoms): 131 to 216 s each on 16 vCPUs (AMD EPYC).", "optB88-vdW single point on a slab, with a search for lower electronic states, 2 runs (96 to 105 atoms): 105 to 123 s each on 16 vCPUs (Intel Xeon).", "RPBE single point on a slab, with a search for lower electronic states, 2 runs (96 to 105 atoms): 47 to 48 s each on 16 vCPUs (AMD EPYC, Intel Xeon).", "rev-vdW-DF2 force constants of an adsorbate by finite differences in the DFT code, 2 runs (105 atoms): 446 to 474 s each on 16 vCPUs (AMD EPYC, Intel Xeon)."]}